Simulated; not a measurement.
{"material": "Cu(001) on Sb₂O₃(100) (valentinite structure)", "family": "metal films on oxides and halides", "design": {"metal": "Cu(001)", "substrate": "Sb2O3(100)"}, "interface": "Cu(001) on Sb₂O₃(100) (valentinite structure)", "metal_structure": "fcc", "model": "A clean film on a clean face, at 0 K. It is strained to a common cell with at least six of its atoms to a layer, and never to a smaller one or a multiple of that, even where the two lattices match, so it usually meets the face at many different sites. The work of adhesion is the work to part them, or twice the metal's surface energy if that is less. The contact angle follows from it by the Young–Dupré equation.", "method": "r²SCAN+rVV10 with PAW at 450 eV, in the DFT code. The learned potential PET-MAD searched for the face's reconstruction and the film's placing, and DFT relaxed the lowest that it found, with the ceramic's lower half held and the film's outer layers rigid. There is no dipole correction. Each material's crystal and surface energy, and an insulator's band edges, were calculated once beforehand, and aren't among this design's timed runs.", "check_against_measurements": {"summary": "The work of adhesion was compared with published wetting, mostly read at second hand (Harding 1970, Ogino 1973, Li 1992, Gladkikh 2015, and others). Nearly all is of liquid drops, whose works were divided by 0.78, the median ratio of the liquids' measured tensions to the calculated surface energies. On 46 pairs, changes were 0.73 J/m² off, against 0.84 for predicting none, but changes of substrate alone were no better than predicting none, and Fe, Co and Ni on silica came out about 1 J/m² too low. So the least change is supported only for a change of metal. A single contact angle, fitted to all pairs, does better, at 0.60. Pairs that reacted in the laboratory were left out, though some are allowed here, such as Ti on MgO. The angle was not scored, and the height and the barrier are unchecked. Three pairs that were found later, on Y₂O₃ and BaTiO₃, were missed by 0.4 to 0.6 J/m², and leave those figures nearly as they are. Only 16 of the listed crystals were compared, so the rest are unchecked, as are films of Sb, Bi and compounds.", "properties": {"work of adhesion": {"bar": "missed, with an error in a change of 0.73 J/m² where at most 0.45 was allowed, and 73% of signs right where 80% were needed", "least_change_taken_as_resolved": "0.8 J/m²"}}, "failed": {"a work of adhesion's change between two substrates": "an error in a change of 0.68 J/m², against a bar of 0.45 and 0.60 for predicting no change"}}, "work_of_adhesion_J_per_m2": 0.54, "work_to_part_J_per_m2": 0.54, "work_to_part_before_sides_relax_J_per_m2": 0.58, "work_to_part_by_PET_MAD_J_per_m2": 0.32, "contact_angle_degrees": 137, "metal_surface_energy_J_per_m2": 2.02, "ceramic_surface_energy_mean_of_both_faces_J_per_m2": 0.27, "first_layer_above_highest_ceramic_atom_angstrom": 2.27, "first_layer_to_nearest_ceramic_atom": {"Cu–Sb": {"least_angstrom": 2.46, "mean_angstrom": 3.53}, "Cu–O": {"least_angstrom": 2.39, "mean_angstrom": 3.61}}, "in_the_top_angstrom_of_a_cell_of_the_bare_face": "2 Sb and 4 O", "area_angstrom2": 133.3, "film_principal_strains": [0.009, -0.0077], "angle_as_laid_between_film_shortest_in_plane_bond_and_face_shortest_repeat_degrees": 44.5, "k_mesh": [3, 2, 1], "electron_barrier_with_HSE06_edges_eV": 1.1, "ceramic_HSE06_gap_on_its_mesh_eV": 2.91, "barrier_range_over_the_middle_atoms_eV": 0.49, "barrier_definition": "The bulk's HSE06 conduction edge, lined up on the electrostatic potential at the slab's middle atoms, less the slab's r²SCAN+rVV10 Fermi level. The range is the span of those atoms' line-ups. That span is between single sites of a thin, relaxed slab, and isn't the mean's error. In 173 test designs the innermost atoms alone moved the mean by at most about 0.25 eV.", "bulk_HSE06_and_r2SCAN_edges_seconds_on_16_CPUs": 100, "crystals": ["Sb₂O₃ is indexed in Pccn, with a = 4.893 Å, b = 12.367 Å, c = 5.390 Å, as DFT relaxed it. It started from the Crystallography Open Database's entry 9007587, which PET-MAD relaxed first."], "structure_relaxed_by_PET_MAD": {"cell_angstrom": [[0.0, -10.779, 0.0], [12.367, -5.39, 0.0], [0.0, 0.0, 27.903]], "elements": ["Sb", "Sb", "Sb", "Sb", "O", "O", "O", "O", "O", "O", "O", "O", "O", "O", "O", "O", "Sb", "Sb", "Sb", "Sb", "Sb", "Sb", "Sb", "Sb", "O", "O", "O", "O", "O", "O", "O", "O", "O", "O", "O", "O", "Sb", "Sb", "Sb", "Sb", "Sb", "Sb", "Sb", "Sb", "O", "O", "O", "O", "O", "O", "O", "O", "O", "O", "O", "O", "Sb", "Sb", "Sb", "Sb", "Sb", "Sb", "Sb", "Sb", "O", "O", "O", "O", "O", "O", "O", "O", "O", "O", "O", "O", "Sb", "Sb", "Sb", "Sb", "Cu", "Cu", "Cu", "Cu", "Cu", "Cu", "Cu", "Cu", "Cu", "Cu", "Cu", "Cu", "Cu", "Cu", "Cu", "Cu", "Cu", "Cu", "Cu", "Cu", "Cu", "Cu", "Cu", "Cu", "Cu", "Cu", "Cu", "Cu", "Cu", "Cu", "Cu", "Cu", "Cu", "Cu", "Cu", "Cu", "Cu", "Cu", "Cu", "Cu", "Cu", "Cu", "Cu", "Cu", "Cu", "Cu", "Cu", "Cu", "Cu", "Cu", "Cu", "Cu", "Cu", "Cu", "Cu", "Cu", "Cu", "Cu", "Cu", "Cu", "Cu", "Cu", "Cu", "Cu", "Cu", "Cu", "Cu", "Cu", "Cu", "Cu", "Cu", "Cu", "Cu", "Cu", "Cu", "Cu", "Cu", "Cu", "Cu", "Cu", "Cu", "Cu", "Cu", "Cu"], "positions_angstrom": [[1.617, -9.803, 5.501], [1.617, -4.413, 5.501], [4.561, -7.107, 5.5], [4.561, -12.497, 5.5], [0.673, -6.086, 6.047], [0.673, -0.696, 6.047], [5.505, -8.781, 6.046], [5.505, -3.391, 6.046], [3.236, -10.612, 6.309], [3.236, -5.222, 6.309], [2.942, -7.917, 6.309], [2.942, -2.528, 6.309], [5.448, -6.195, 7.04], [5.448, -11.584, 7.04], [0.732, -8.891, 7.042], [0.732, -3.501, 7.042], [4.716, -9.78, 7.525], [4.716, -4.391, 7.525], [1.462, -7.085, 7.527], [1.462, -1.696, 7.527], [7.758, -6.367, 7.855], [7.758, -11.757, 7.855], [10.789, -9.063, 7.853], [10.789, -14.452, 7.853], [6.896, -9.985, 8.401], [6.896, -4.596, 8.401], [11.65, -7.29, 8.399], [11.65, -12.68, 8.399], [9.26, -5.492, 8.916], [9.26, -10.881, 8.916], [9.285, -8.186, 8.913], [9.285, -13.576, 8.913], [11.642, -9.993, 9.392], [11.642, -15.382, 9.392], [6.905, -7.298, 9.393], [6.905, -12.688, 9.393], [10.791, -6.353, 9.948], [10.791, -11.743, 9.948], [7.759, -9.048, 9.948], [7.759, -3.658, 9.948], [1.609, -9.797, 10.378], [1.614, -4.425, 10.362], [4.577, -7.092, 10.427], [4.565, -12.525, 10.39], [0.723, -6.155, 10.938], [0.728, -0.755, 10.932], [5.442, -8.837, 10.972], [5.448, -3.467, 11.003], [3.116, -10.679, 11.428], [3.093, -5.281, 11.457], [3.041, -7.992, 11.404], [3.048, -2.594, 11.424], [5.38, -6.222, 12.064], [5.465, -11.538, 11.927], [0.726, -8.876, 11.952], [0.705, -3.472, 11.892], [4.576, -9.765, 12.513], [4.58, -4.389, 12.56], [1.58, -7.063, 12.496], [1.555, -1.689, 12.489], [7.556, -6.461, 12.91], [7.574, -11.7, 12.587], [10.948, -9.062, 12.609], [10.986, -14.457, 12.751], [6.902, -9.909, 13.237], [6.834, -4.631, 13.345], [11.642, -7.252, 13.164], [11.712, -12.658, 13.28], [9.101, -5.482, 13.937], [9.134, -10.89, 13.844], [9.421, -8.202, 13.839], [9.526, -13.568, 14.033], [11.698, -10.043, 14.133], [11.696, -15.501, 14.268], [6.978, -7.401, 14.593], [6.877, -12.752, 14.082], [10.69, -6.407, 14.697], [10.736, -11.7, 14.735], [7.976, -9.218, 14.774], [7.847, -3.591, 14.726], [7.051, -14.243, 17.084], [8.827, -16.021, 17.059], [10.617, -17.824, 17.077], [0.027, -10.609, 17.021], [1.77, -12.432, 17.045], [3.518, -14.218, 17.032], [5.247, -16.002, 17.039], [7.0, -17.789, 16.787], [8.834, -19.625, 17.146], [10.585, -21.425, 17.131], [0.012, -14.243, 17.048], [1.773, -16.022, 17.063], [3.518, -17.81, 17.057], [5.243, -19.624, 17.026], [7.045, -21.384, 17.007], [8.817, -23.205, 17.123], [10.597, -14.241, 17.066], [-0.014, -17.824, 17.014], [1.776, -19.598, 17.047], [3.521, -10.632, 17.006], [5.284, -12.425, 17.041], [7.04, -12.413, 18.801], [8.829, -14.236, 18.837], [10.602, -16.02, 18.817], [0.001, -8.832, 18.792], [1.77, -10.625, 18.788], [3.53, -12.42, 18.795], [5.287, -14.223, 18.798], [7.039, -16.058, 18.788], [8.788, -17.804, 18.781], [10.611, -19.598, 18.816], [0.014, -12.417, 18.807], [1.768, -14.219, 18.798], [3.526, -16.018, 18.81], [5.314, -17.814, 18.757], [7.025, -19.578, 18.808], [8.807, -21.411, 18.853], [10.602, -23.226, 18.851], [0.009, -16.023, 18.82], [1.75, -17.815, 18.794], [3.526, -19.611, 18.803], [5.292, -21.4, 18.78], [7.059, -14.219, 20.623], [8.826, -16.016, 20.623], [10.593, -17.812, 20.623], [-0.007, -10.626, 20.623], [1.759, -12.423, 20.623], [3.526, -14.219, 20.623], [5.293, -16.016, 20.623], [7.059, -17.812, 20.623], [8.826, -19.609, 20.623], [10.593, -21.405, 20.623], [-0.007, -14.219, 20.623], [1.759, -16.016, 20.623], [3.526, -17.812, 20.623], [5.293, -19.609, 20.623], [7.059, -21.405, 20.623], [8.826, -23.202, 20.623], [10.593, -14.219, 20.623], [-0.007, -17.812, 20.623], [1.759, -19.609, 20.623], [3.526, -10.626, 20.623], [5.293, -12.423, 20.623], [7.059, -12.423, 22.403], [8.826, -14.219, 22.403], [10.593, -16.016, 22.403], [-0.007, -8.83, 22.403], [1.759, -10.626, 22.403], [3.526, -12.423, 22.403], [5.293, -14.219, 22.403], [7.059, -16.016, 22.403], [8.826, -17.812, 22.403], [10.593, -19.609, 22.403], [-0.007, -12.423, 22.403], [1.759, -14.219, 22.403], [3.526, -16.016, 22.403], [5.293, -17.812, 22.403], [7.059, -19.609, 22.403], [8.826, -21.405, 22.403], [10.593, -23.202, 22.403], [-0.007, -16.016, 22.403], [1.759, -17.812, 22.403], [3.526, -19.609, 22.403], [5.293, -21.405, 22.403]]}, "structure_relaxed_by_DFT": {"cell_angstrom": [[0.0, -10.779, 0.0], [12.367, -5.39, 0.0], [0.0, 0.0, 27.903]], "elements": ["Sb", "Sb", "Sb", "Sb", "O", "O", "O", "O", "O", "O", "O", "O", "O", "O", "O", "O", "Sb", "Sb", "Sb", "Sb", "Sb", "Sb", "Sb", "Sb", "O", "O", "O", "O", "O", "O", "O", "O", "O", "O", "O", "O", "Sb", "Sb", "Sb", "Sb", "Sb", "Sb", "Sb", "Sb", "O", "O", "O", "O", "O", "O", "O", "O", "O", "O", "O", "O", "Sb", "Sb", "Sb", "Sb", "Sb", "Sb", "Sb", "Sb", "O", "O", "O", "O", "O", "O", "O", "O", "O", "O", "O", "O", "Sb", "Sb", "Sb", "Sb", "Cu", "Cu", "Cu", "Cu", "Cu", "Cu", "Cu", "Cu", "Cu", "Cu", "Cu", "Cu", "Cu", "Cu", "Cu", "Cu", "Cu", "Cu", "Cu", "Cu", "Cu", "Cu", "Cu", "Cu", "Cu", "Cu", "Cu", "Cu", "Cu", "Cu", "Cu", "Cu", "Cu", "Cu", "Cu", "Cu", "Cu", "Cu", "Cu", "Cu", "Cu", "Cu", "Cu", "Cu", "Cu", "Cu", "Cu", "Cu", "Cu", "Cu", "Cu", "Cu", "Cu", "Cu", "Cu", "Cu", "Cu", "Cu", "Cu", "Cu", "Cu", "Cu", "Cu", "Cu", "Cu", "Cu", "Cu", "Cu", "Cu", "Cu", "Cu", "Cu", "Cu", "Cu", "Cu", "Cu", "Cu", "Cu", "Cu", "Cu", "Cu", "Cu", "Cu", "Cu"], "positions_angstrom": [[1.617, -9.803, 5.501], [1.617, -4.413, 5.501], [4.561, -7.107, 5.5], [4.561, -12.497, 5.5], [0.673, -6.086, 6.047], [0.673, -0.696, 6.047], [5.505, -8.781, 6.046], [5.505, -3.391, 6.046], [3.236, -10.612, 6.309], [3.236, -5.222, 6.309], [2.942, -7.917, 6.309], [2.942, -2.528, 6.309], [5.448, -6.195, 7.04], [5.448, -11.584, 7.04], [0.732, -8.891, 7.042], [0.732, -3.501, 7.042], [4.716, -9.78, 7.525], [4.716, -4.391, 7.525], [1.462, -7.085, 7.527], [1.462, -1.696, 7.527], [7.758, -6.367, 7.855], [7.758, -11.757, 7.855], [10.789, -9.063, 7.853], [10.789, -14.452, 7.853], [6.896, -9.985, 8.401], [6.896, -4.596, 8.401], [11.65, -7.29, 8.399], [11.65, -12.68, 8.399], [9.26, -5.492, 8.916], [9.26, -10.881, 8.916], [9.285, -8.186, 8.913], [9.285, -13.576, 8.913], [11.642, -9.993, 9.392], [11.642, -15.382, 9.392], [6.905, -7.298, 9.393], [6.905, -12.688, 9.393], [10.791, -6.353, 9.948], [10.791, -11.743, 9.948], [7.759, -9.048, 9.948], [7.759, -3.658, 9.948], [1.614, -9.795, 10.413], [1.633, -4.436, 10.4], [4.551, -7.089, 10.454], [4.558, -12.524, 10.402], [0.732, -6.162, 10.964], [0.736, -0.762, 10.94], [5.434, -8.836, 10.964], [5.449, -3.47, 10.989], [3.125, -10.674, 11.437], [3.119, -5.276, 11.47], [3.039, -7.984, 11.456], [3.048, -2.584, 11.442], [5.396, -6.221, 12.051], [5.477, -11.54, 11.904], [0.719, -8.891, 11.968], [0.718, -3.485, 11.91], [4.606, -9.773, 12.506], [4.622, -4.393, 12.558], [1.535, -7.091, 12.536], [1.539, -1.698, 12.502], [7.579, -6.471, 12.874], [7.597, -11.724, 12.601], [10.945, -9.096, 12.617], [10.932, -14.492, 12.755], [6.926, -9.926, 13.208], [6.868, -4.632, 13.307], [11.625, -7.272, 13.147], [11.65, -12.677, 13.252], [9.126, -5.537, 13.886], [9.135, -10.928, 13.855], [9.403, -8.243, 13.786], [9.45, -13.617, 13.958], [11.704, -10.061, 14.141], [11.68, -15.521, 14.257], [6.958, -7.417, 14.52], [6.831, -12.761, 14.063], [10.691, -6.43, 14.693], [10.749, -11.708, 14.759], [7.949, -9.197, 14.763], [7.794, -3.58, 14.734], [7.038, -14.251, 17.087], [8.832, -16.021, 17.05], [10.617, -17.832, 17.066], [0.026, -10.615, 17.012], [1.76, -12.431, 17.03], [3.517, -14.213, 17.025], [5.252, -16.0, 17.031], [7.025, -17.789, 16.875], [8.848, -19.626, 17.11], [10.588, -21.409, 17.12], [0.009, -14.248, 17.014], [1.772, -16.028, 17.021], [3.523, -17.815, 17.022], [5.254, -19.63, 17.019], [7.05, -21.381, 16.992], [8.812, -23.2, 17.092], [10.596, -14.229, 17.069], [-0.004, -17.804, 16.996], [1.772, -19.598, 17.019], [3.516, -10.636, 17.01], [5.293, -12.423, 17.0], [7.041, -12.416, 18.778], [8.828, -14.231, 18.813], [10.602, -16.021, 18.796], [0.004, -8.829, 18.77], [1.763, -10.625, 18.769], [3.529, -12.422, 18.774], [5.284, -14.22, 18.781], [7.042, -16.052, 18.784], [8.799, -17.813, 18.762], [10.608, -19.607, 18.799], [0.011, -12.424, 18.786], [1.762, -14.227, 18.772], [3.518, -16.024, 18.785], [5.297, -17.819, 18.744], [7.031, -19.588, 18.792], [8.806, -21.415, 18.823], [10.6, -23.22, 18.83], [0.012, -16.026, 18.797], [1.752, -17.817, 18.77], [3.523, -19.61, 18.781], [5.296, -21.407, 18.761], [7.058, -14.224, 20.578], [8.824, -16.02, 20.578], [10.591, -17.817, 20.578], [-0.009, -10.631, 20.578], [1.758, -12.427, 20.578], [3.524, -14.224, 20.578], [5.291, -16.02, 20.578], [7.058, -17.817, 20.578], [8.824, -19.613, 20.578], [10.591, -21.41, 20.578], [-0.009, -14.224, 20.578], [1.758, -16.02, 20.578], [3.524, -17.817, 20.578], [5.291, -19.613, 20.578], [7.058, -21.41, 20.578], [8.824, -23.206, 20.578], [10.591, -14.224, 20.578], [-0.009, -17.817, 20.578], [1.758, -19.613, 20.578], [3.524, -10.631, 20.578], [5.291, -12.427, 20.578], [7.058, -12.427, 22.359], [8.824, -14.224, 22.359], [10.591, -16.02, 22.359], [-0.009, -8.834, 22.359], [1.758, -10.631, 22.359], [3.524, -12.427, 22.359], [5.291, -14.224, 22.359], [7.058, -16.02, 22.359], [8.824, -17.817, 22.359], [10.591, -19.613, 22.359], [-0.009, -12.427, 22.359], [1.758, -14.224, 22.359], [3.524, -16.02, 22.359], [5.291, -17.817, 22.359], [7.058, -19.613, 22.359], [8.824, -21.41, 22.359], [10.591, -23.206, 22.359], [-0.009, -16.02, 22.359], [1.758, -17.817, 22.359], [3.524, -19.613, 22.359], [5.291, -21.41, 22.359]]}, "run_times": ["search of a film's placings with PET-MAD (164 atoms): 103 s on 16 vCPUs (AMD EPYC).", "r²SCAN+rVV10 relaxation of a slab, 5 runs (80 to 164 atoms): 51 to 1,084 s each on 16 vCPUs (AMD EPYC, Intel Xeon).", "r²SCAN+rVV10 levels of a slab (164 atoms): 203 s on 16 vCPUs (Intel Xeon)."]}